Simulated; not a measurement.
{"formula": "HfTiFeIr", "space_group": "F-43m", "property": "Bader charges", "method": {"name": "r²SCAN, with Bader's analysis of the density", "program": "our DFT code", "known_error": "In our tests on over 100 crystals, our DFT code's and VASP's mean charges of an element differed by 0.01 e in the median, and by about 0.3 e at most, in perchlorates, where our DFT code's match a calculation with all the electrons."}, "notes": ["A Bader charge is not an oxidation state: in a salt it's usually smaller, and in an alloy it also counts how the atoms share the space.", "Our own script averages the atoms' charges, and gives any maximum of the density on a bond between two like atoms of a non-metal or metalloid to those atoms.", "Electrons between the atoms, as in an electride, count as an atom's unless the density has a maximum there.", "The values leave out spin–orbit coupling.", "The remaining notes are on the crystal's structure and ground state.", "r²SCAN puts the magnetic metals Cr, Fe and Co too low in energy beside many of their compounds, so one that has been made can seem unstable, most of all where that element is among its competing phases.", "r²SCAN can give a metal moments that are too large, or that the real one lacks, and can choose the wrong order."], "values": {"mean_charges_e": {"Hf": 1.56, "Ti": 1.43, "Fe": -0.63, "Ir": -2.36}, "mean_basin_volumes_Å3": {"Hf": 12.7, "Ti": 9.8, "Fe": 15.2, "Ir": 24.5}}, "structure": {"cell": {"a": 6.288}, "sites": [["Hf", "4a", 0, 0, 0], ["Ti", "4b", 0.5, 0.5, 0.5], ["Fe", "4c", 0.25, 0.25, 0.25], ["Ir", "4d", 0.75, 0.75, 0.75]], "relaxed_in": "r²SCAN", "starting_structure": "a calculated one from the Alexandria database"}, "ground_state": {"method": "r²SCAN", "program": "our DFT code", "energy_above_hull_meV_per_atom": 47, "magnetic_order": "ferrimagnetic"}, "run_times": {"this_property": ["Our DFT code, r²SCAN single point with Bader charges (4 atoms, 15×15×15 k-mesh, spin-polarised): 47 s on 4 vCPUs (AMD EPYC)."]}}